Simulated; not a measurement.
{"molecule": "Pd(OH)", "what": "How hydroxopalladium ionises, takes up an electron and breaks into ions, in the gas", "formula": "HOPd", "ligands": {"OH": "hydroxo"}, "about": "Each species is calculated as one molecule in vacuum, in its lowest form found. Molecules are chosen to fill series, and some have never been made.", "series": ["The ions of M(OH), in the gas", "The ions of PdX, in the gas", "Ions by the loss of OH from M(OH), in the gas", "Ions by the loss of X from PdX, in the gas"], "method": {"program": "PySCF 2.15.1, with density fitting. Our own code converges most of its orbitals, by direct minimisation, moves the atoms, and does some of its sums in a faster order.", "structures": "Relaxed in ωB97X-D3(BJ) and def2-TZVP (def2-SVP on C and H past 12 atoms), with core potentials beyond Kr, and with diffuse s and p functions for an anion. Differences of its forces gave the harmonic vibrations. Hirshfeld's charges and spins rest on spherical, spin-restricted Hartree–Fock atoms in their ground configurations, with fractional fillings.", "search": "A neutral's shapes, conformers and spins were searched with the learned potential OrbMol-v2, and then with DFT. Each ion was relaxed in its likely spins, first in def2-SVP, from the neutral's structure, from forms that the potential proposed and, with up to 8 atoms, from stretched and bent ones. It's the lowest form that any start reached, even if its bonds changed. Other isomers weren't searched for, and may lie lower.", "energies": "Differences of single points on those structures, with all electrons and scalar relativity (X2C), in x2c-TZVPPall with diffuse s, p and d functions (on H, x2c-TZVPall with a diffuse s). Each electronic state is the lowest found in ωB97X-D3(BJ), and the other methods start from it. Open shells are unrestricted, and so is a singlet where that was found to lower it. The main method is ωB97M-V, whose VV10 term is added after convergence, and B2GP-PLYP is a double hybrid. Each species has the spin that is lowest in ωB97M-V, unless all three other functionals put another lower. PBE0, and r²SCAN more so, tend to spread a hole or an extra electron too widely, which makes such ions too stable. An anion counts only if it holds its electron, in ωB97M-V and at its own structure, since the energy of one that doesn't depends on the basis.", "CCSD(T)": "On BHandHLYP's determinant of the same state, in x2c-QZVPPall with diffuse s to f functions (on H, x2c-TZVPPall with diffuse s and p). The empty orbitals are cut to the natural ones with fillings over about 10⁻⁴, and MP2 adds the rest. The valence is correlated, with the outer core of groups 1 to 12 and the filled d shell of groups 13 and 14. It isn't extrapolated to a complete basis.", "shared_terms": "Every method's value includes the same spin–orbit shift, from two-component X2C with Boettger's screening, in a split-valence basis, with 30% exact and 70% non-collinear Slater exchange, whose spin part is scaled where a transition metal's spin would otherwise change. In tests that scaling itself lowered a state by up to 0.14 eV (2% of an ionisation energy), and which states had it isn't recorded. The shift can also miss much of a degenerate level's lowering, which matters most in small radicals of heavy metals. Adiabatic values and thresholds are for 0 K, with the same unscaled zero-point energies. Vertical ones have none. An affinity is positive where the anion lies below the neutral.", "neutrals_whose_search_was_refined_in_PBE0-D3(BJ)_in_dft": ["OH"]}, "checks_against_measurements": ["On 24 measured vertical ionisation energies of transition metals' compounds (d⁰ and d¹⁰ halides and oxides, metallocenes and two carbonyls), ωB97M-V is off by a mean of 0.22 eV (2.3%), which passes the limit of 5% that was set beforehand, as do its trends. It had no case like this one, so this counts as unchecked.", "On 23 measured adiabatic ionisation energies of transition metals' compounds (small oxides, carbonyls, Cp compounds and three monofluorides), ωB97M-V is off by a mean of 0.22 eV (2.9%), which passes the limit of 5% that was set beforehand, as do its trends. It had no case like this one, so this counts as unchecked.", "On 36 measured adiabatic electron affinities of transition metals' compounds (mostly oxides and carbonyls, with only two halides), ωB97M-V is off by a mean of 0.20 eV (9.8%), which passes the limit of 12% that was set beforehand, as do its trends. It had no case like this one, so this counts as unchecked.", "On 14 measured vertical detachment energies (two thirds of them of metal halides' closed-shell anions), ωB97M-V is off by a mean of 0.13 eV (2.7%), but that is too few to judge. It gave no value for 1 more. Its mean signed error is -2.0%, and its largest is 0.22 eV. Its differences between related molecules are 17% off, and 5 of the 5 that are clearly not zero have the right sign. The other methods' mean errors are PBE0-D3(BJ) 11.1% on 14, r²SCAN-D4 15.0% on 14, B2GP-PLYP-D3(BJ) 5.4% on 14, CCSD(T) 1.2% on 14.", "On 16 measured thresholds of dissociative ionisation (of halomethanes, three hydrides and three carbonyls), ωB97M-V is off by a mean of 0.25 eV (2.1%), which passes the limit of 3% that was set beforehand, as do its trends. It had no case like this one, so this counts as unchecked.", "Vertical affinities and the other thresholds have no check of their own."], "check_of_the_search": "120 of these molecules, of up to 25 atoms, were drawn at random and calculated again from other starts, with twice the search. Of 63 main-group ones, 59 kept their ionisation energies and adiabatic affinity within 0.05 eV (about 0.5% of an ionisation energy), and in 1 a value changed by over 0.2 eV or only one search found the ion. Of 57 with a transition metal, 54 kept their ionisation energies and adiabatic affinity within 0.05 eV (about 0.5% of an ionisation energy), and in none a value changed by over 0.2 eV or only one search found the ion.", "check_in_a_second_code": "Psi4 1.11 repeated ωB97M-V's single points for 56 small molecules drawn at random, from its own first guess and with no search for the electronic state. Of 99 adiabatic ionisation energies and affinities, 88 agree within 0.02 eV (about 0.2% of an ionisation energy, or 1% of an affinity), and 9 differ by over 0.1 eV. In 8 of those Psi4's total energies are the higher, as they would be if it stopped in a higher state. The median difference is 0.3 meV. ", "ionisation": {"vertical_ionisation_energy": {"eV": {"ωB97M-V": 9.02, "PBE0-D3(BJ)": 8.93, "r²SCAN-D4": 8.83, "B2GP-PLYP-D3(BJ)": 9.24, "CCSD(T)": 9.1}, "agreement": "They agree on its sign, and span 0.41 eV (5% of ωB97M-V's).", "of_which_eV": {"spin–orbit": 0.03}}, "adiabatic_ionisation_energy": {"eV": {"ωB97M-V": 8.95, "PBE0-D3(BJ)": 8.85, "r²SCAN-D4": 8.75, "B2GP-PLYP-D3(BJ)": 9.17, "CCSD(T)": 9.01}, "agreement": "They agree on its sign, and span 0.42 eV (5% of ωB97M-V's).", "of_which_eV": {"zero-point": -0.02, "spin–orbit": 0.02}}, "the_ion's_relaxation_from_the_neutral's_structure_in_ωB97M-V_eV": -0.05, "the_orbital_that_is_emptied_in_ωB97M-V": {"percent_on": {"O 2p": 69, "Pd 4d": 29}, "rms_radius_Å": 1.4, "without_that_electron_it_is_a": "triplet"}}, "attachment": {"vertical_electron_affinity": {"eV": {"ωB97M-V": 1.12, "PBE0-D3(BJ)": 1.2, "r²SCAN-D4": 1.4, "B2GP-PLYP-D3(BJ)": 1.51, "CCSD(T)": 1.47}, "agreement": "They agree on its sign, and span 0.39 eV (35% of ωB97M-V's).", "of_which_eV": {"spin–orbit": -0.02}}, "adiabatic_electron_affinity": {"eV": {"ωB97M-V": 1.18, "PBE0-D3(BJ)": 1.23, "r²SCAN-D4": 1.43, "B2GP-PLYP-D3(BJ)": 1.54, "CCSD(T)": 1.5}, "agreement": "They agree on its sign, and span 0.36 eV (31% of ωB97M-V's).", "of_which_eV": {"zero-point": 0.02, "spin–orbit": -0.02}}, "anion's_vertical_detachment_energy": {"eV": {"ωB97M-V": 1.22, "PBE0-D3(BJ)": 1.28, "r²SCAN-D4": 1.47, "B2GP-PLYP-D3(BJ)": 1.59, "CCSD(T)": 1.54}, "agreement": "They agree on its sign, and span 0.37 eV (30% of ωB97M-V's).", "of_which_eV": {"spin–orbit": -0.02}}, "the_ion's_relaxation_from_the_neutral's_structure_in_ωB97M-V_eV": -0.04, "the_extra_electron's_orbital_in_the_relaxed_anion_in_ωB97M-V": {"percent_on": {"Pd 4d": 56, "Pd 5s": 20, "O 2p": 13, "beyond the free atoms' filled and partly filled shells": 11}, "rms_radius_Å": 1.6, "without_that_electron_it_is_a": "doublet"}}, "breaking": {"a_threshold_is": "The least energy that an electron has to bring, for two parts at rest in their lowest forms. An ion can appear later than that, since no barrier or rate of breaking is calculated, and attachment happens only at the molecule's resonances, which aren't calculated either. A negative threshold means that the step gives out energy. To break a bond into neutrals or an ion pair, an electron usually has to excite the molecule first, which can take several eV more than the energy given. Only the breaks that are listed were calculated, and another, such as one within a ligand or the loss of H2 or HX, may need less.", "breaks": [{"parts": [{"species": "Pd", "name": "palladium atom", "spins": {"Pd": "singlet", "Pd⁺": "doublet", "Pd⁻": "doublet"}, "in_ωB97M-V_eV": {"adiabatic ionisation energy": 8.28, "adiabatic electron affinity": 0.2}}, {"species": "OH", "name": "hydroxyl radical", "spins": {"OH": "doublet", "OH⁺": "triplet", "OH⁻": "singlet"}, "in_ωB97M-V_eV": {"adiabatic ionisation energy": 12.98, "adiabatic electron affinity": 1.7}}], "thresholds": [{"bond dissociation energy at 0 K": "Pd(OH) → Pd + OH", "eV": {"ωB97M-V": 2.18, "PBE0-D3(BJ)": 2.3, "r²SCAN-D4": 2.61, "B2GP-PLYP-D3(BJ)": 2.2, "CCSD(T)": 2.34}, "agreement": "They agree on its sign, and span 0.43 eV (20% of ωB97M-V's).", "of_which_eV": {"zero-point": -0.09, "spin–orbit": 0.07}}, {"dissociative ionisation": "e⁻ + Pd(OH) → Pd⁺ + OH + 2 e⁻", "eV": {"ωB97M-V": 10.46, "PBE0-D3(BJ)": 10.59, "r²SCAN-D4": 10.93, "B2GP-PLYP-D3(BJ)": 10.52, "CCSD(T)": 10.57}, "agreement": "They agree on its sign, and span 0.47 eV (4% of ωB97M-V's).", "of_which_eV": {"zero-point": -0.09, "spin–orbit": -0.09}, "dissociation_energy_of_Pd(OH)⁺_into_these_in_ωB97M-V_eV": 1.51}, {"dissociative ionisation": "e⁻ + Pd(OH) → Pd + OH⁺ + 2 e⁻", "eV": {"ωB97M-V": 15.15, "PBE0-D3(BJ)": 15.26, "r²SCAN-D4": 15.6, "B2GP-PLYP-D3(BJ)": 15.13, "CCSD(T)": 15.26}, "agreement": "They agree on its sign, and span 0.47 eV (3% of ωB97M-V's).", "of_which_eV": {"zero-point": -0.13, "spin–orbit": 0.07}, "dissociation_energy_of_Pd(OH)⁺_into_these_in_ωB97M-V_eV": 6.2}, {"dissociative attachment": "e⁻ + Pd(OH) → Pd⁻ + OH", "eV": {"ωB97M-V": 1.98, "PBE0-D3(BJ)": 1.73, "r²SCAN-D4": 1.83, "B2GP-PLYP-D3(BJ)": 1.75, "CCSD(T)": 1.79}, "agreement": "They agree on its sign, and span 0.25 eV (13% of ωB97M-V's).", "of_which_eV": {"zero-point": -0.09, "spin–orbit": 0.06}, "dissociation_energy_of_Pd(OH)⁻_into_these_in_ωB97M-V_eV": 3.16}, {"dissociative attachment": "e⁻ + Pd(OH) → Pd + OH⁻", "eV": {"ωB97M-V": 0.47, "PBE0-D3(BJ)": 0.73, "r²SCAN-D4": 1.0, "B2GP-PLYP-D3(BJ)": 0.47, "CCSD(T)": 0.56}, "agreement": "They agree on its sign, and span 0.53 eV (113% of ωB97M-V's).", "of_which_eV": {"zero-point": -0.09, "spin–orbit": 0.07}, "dissociation_energy_of_Pd(OH)⁻_into_these_in_ωB97M-V_eV": 1.66}, {"ion pair": "e⁻ + Pd(OH) → Pd⁺ + OH⁻ + e⁻", "eV": {"ωB97M-V": 8.76, "PBE0-D3(BJ)": 9.01, "r²SCAN-D4": 9.32, "B2GP-PLYP-D3(BJ)": 8.78, "CCSD(T)": 8.79}, "agreement": "They agree on its sign, and span 0.56 eV (6% of ωB97M-V's).", "of_which_eV": {"zero-point": -0.09, "spin–orbit": -0.09}}]}], "notes": ["In ωB97M-V the lowest dissociative ionisation here is e⁻ + Pd(OH) → Pd⁺ + OH + 2 e⁻, at 10.46 eV. It's the lowest in the other methods too.", "In ωB97M-V the lowest dissociative attachment here is e⁻ + Pd(OH) → Pd + OH⁻, at 0.47 eV. It's the lowest in the other methods too."]}, "structures": [{"species": "Pd(OH)", "spin": "doublet", "⟨S²⟩_in_ωB97M-V": 0.75, "spins_relaxed": ["doublet", "quartet"], "starts_relaxed": {"by the learned potential": 14, "by DFT": 10}, "in_ωB97X-D3(BJ)": {"parts": [{"part": "Pd", "count": 1, "Hirshfeld_charge_e": 0.41, "Hirshfeld_spin": 0.84}, {"part": "OH", "count": 1, "distances_Å": {"Pd–O": 1.948}, "Hirshfeld_charge_e": -0.41, "Hirshfeld_spin": 0.16}], "zero_point_energy_eV": 0.323, "harmonic_wavenumbers_cm⁻¹": "553 802 3860", "atoms_Å": "Pd 0.000 0.000 0.000; O -0.909 1.064 -1.355; H -0.299 1.672 -1.783"}}, {"species": "Pd(OH)⁺", "spin": "triplet", "⟨S²⟩_in_ωB97M-V": 2.01, "spins_relaxed": ["singlet", "triplet"], "electronic_energies_of_other_low_spins_over_this_one_eV": {"singlet": {"ωB97M-V": 0.21, "PBE0-D3(BJ)": 0.21, "r²SCAN-D4": 0.21, "B2GP-PLYP-D3(BJ)": 0.16, "note": "This is a mixture of spins (⟨S²⟩ is 1.01 in ωB97M-V), so the pure singlet's gap may differ much. It's probably about twice as large."}}, "starts_relaxed": {"by the learned potential": 32, "by DFT": 10}, "in_ωB97X-D3(BJ)": {"parts": [{"part": "Pd", "count": 1, "Hirshfeld_charge_e": 0.93, "Hirshfeld_spin": 1.22}, {"part": "OH", "count": 1, "distances_Å": {"Pd–O": 1.882}, "Hirshfeld_charge_e": 0.08, "Hirshfeld_spin": 0.78}], "zero_point_energy_eV": 0.307, "harmonic_wavenumbers_cm⁻¹": "506 760 3683", "atoms_Å": "Pd 0.000 0.000 0.000; O -1.258 0.843 -1.118; H -0.984 1.561 -1.724"}}, {"species": "Pd(OH)⁻", "spin": "singlet", "spins_relaxed": ["singlet", "triplet"], "electronic_energies_of_other_low_spins_over_this_one_eV": {"triplet": {"ωB97M-V": 0.48, "PBE0-D3(BJ)": 0.37, "r²SCAN-D4": 0.5, "B2GP-PLYP-D3(BJ)": 0.7}}, "starts_relaxed": {"by the learned potential": 28, "by DFT": 10}, "in_ωB97X-D3(BJ)": {"parts": [{"part": "Pd", "count": 1, "Hirshfeld_charge_e": -0.37}, {"part": "OH", "count": 1, "distances_Å": {"Pd–O": 2.023}, "Hirshfeld_charge_e": -0.63}], "zero_point_energy_eV": 0.308, "harmonic_wavenumbers_cm⁻¹": "422 704 3836", "atoms_Å": "Pd 0.000 0.000 0.000; O -0.993 1.097 -1.380; H -0.304 1.661 -1.747"}}], "run_times": ["search over shapes, conformers and spins, with the learned potential OrbMol-v2 (3 atoms): 10 s on 4 vCPUs (AMD EPYC).", "ωB97X-D3(BJ) relaxations of a neutral species, with its vibrations, and its single points in four functionals and with spin–orbit coupling, and its ions at that structure, its Hartree–Fock orbitals and its dipole in small fields, in PySCF, 3 runs (1 to 3 atoms): 21 to 187 s each on 4 vCPUs (AMD EPYC).", "CCSD(T) in a quadruple-zeta basis, in PySCF, 3 runs (3 atoms): 114 to 140 s each on 8 vCPUs (AMD EPYC).", "search over the ions' shapes, conformers and spins, with the learned potential OrbMol-v2 (3 atoms): 15 s on 4 vCPUs (AMD EPYC).", "ωB97X-D3(BJ) relaxations of a cation, with its vibrations, and its single points in four functionals and with spin–orbit coupling, in PySCF, 3 runs (1 to 3 atoms): 16 to 150 s each on 4 vCPUs (AMD EPYC).", "ωB97X-D3(BJ) relaxations of an anion, with its vibrations, and its single points in four functionals and with spin–orbit coupling, in PySCF, 3 runs (1 to 3 atoms): 16 to 210 s each on 4 vCPUs (AMD EPYC).", "CCSD(T) in a quadruple-zeta basis, in PySCF, 6 runs (1 to 2 atoms): 8 to 28 s each on 4 vCPUs (AMD EPYC)."]}